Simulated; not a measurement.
{"formula": "LiGdCl4", "space_group": "I4_1/a", "property": "electronic permittivity and Born charges", "method": {"name": "HSE06 perturbation theory, with the ions held, on the structure from r²SCAN, in its magnetic order", "program": "dft", "known_error": "In our tests of HSE06 on 15 magnetic insulators, beside four in which it gave no value or didn't finish, the electronic permittivity was typically 6% from the measured one, and no crystal's mean error was much over 10%, except in two compounds of Eu, whose values were 20 and 51% too high."}, "notes": ["The indices and the reflectance, at normal incidence, hold well below the gap and above the vibrations, and the polarisability is by Clausius and Mossotti's relation. A single permittivity is a mean over directions, and the single index and the reflectance follow from the mean electronic permittivity. The principal indices are listed lowest first, and the birefringence is their spread.", "Tensors have x along a and y in the plane of a and b, and a Born tensor is that of the atom at its site's listed position, with a row for each direction of the field.", "The structure's stability wasn't tested in HSE06.", "The remaining notes are on the crystal's structure and ground state.", "The gap of a halide in r²SCAN is typically 25 to 35% too narrow, by our tests.", "r²SCAN can choose the wrong magnetic order, or give one to a crystal that really has none."], "caution": "The crystal's structure or ground state is in some doubt; see the notes after the results.", "values": {"electronic_permittivity": 3.18, "refractive_index": 1.78, "principal_refractive_indices": [1.77, 1.77, 1.81], "birefringence": 0.04, "reflectance_below_the_gap": 0.079, "electronic_polarisability_Å3_per_formula_unit": 13.9, "electronic_permittivity_tensor": [[3.13, 0, 0], [0, 3.13, 0], [0, 0, 3.27]], "born_charges_e": [{"site": "Li", "mean": 1.2, "tensor": [[1.32, 0.01, 0], [-0.01, 1.32, 0], [0, 0, 0.96]]}, {"site": "Gd", "mean": 3.78, "tensor": [[3.61, 0, 0], [0, 3.61, 0], [0, 0, 4.14]]}, {"site": "Cl", "mean": -1.25, "tensor": [[-1.37, -0.26, -0.5], [-0.26, -1.09, 0.22], [-0.44, 0.18, -1.27]]}]}, "structure": {"origin_choice": 2, "cell": {"a": 6.465, "c": 13.201}, "sites": [["Li", "4a", 0, 0.25, 0.125], ["Gd", "4b", 0, 0.25, 0.625], ["Cl", "16f", 0.1702, 0.0322, 0.7952]], "relaxed_in": "r²SCAN", "starting_structure": "a measured one from the Crystallography Open Database"}, "ground_state": {"method": "r²SCAN", "program": "dft", "energy_above_hull_meV_per_atom": 1, "magnetic_order": "ferromagnetic", "kind_of_order_is_decided_in_this_method": false}, "notes_on_the_results": {"notes": ["The remaining notes are on the crystal's structure and ground state.", "Learned potentials relaxed some other structures of this formula and put them higher, and DFT didn't calculate them, so one may still be lower.", "The magnetic order is undecided, since the lowest states are too close to rank with confidence."]}, "run_times": {"this_property": ["HSE06 single point (12 atoms, 16 k-points, spin-polarised): 20 s on 16 vCPUs (AMD EPYC).", "HSE06 DFPT permittivity and Born charges with their ground state (12 atoms, 16 k-points, further k-points of its own for the field's response, spin-polarised): 1.8 min on 32 vCPUs (AMD EPYC).", "Together these used 62 vCPU-minutes."]}}